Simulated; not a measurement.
{"formula": "LiScTeSe", "space_group": "P3m1", "property": "relaxed structure and formation energy", "method": {"name": "r²SCAN+rVV10", "program": "dft"}, "notes": ["A learned potential took the relaxation's first steps, and DFT finished it. No distortion of lower symmetry was looked for, except any that an order of spins or orbitals brings, so the crystal may be unstable against one.", "The values with spin–orbit coupling rest on a further run, with no atom moved. All the others leave it out.", "The hull is built from a list of measured and predicted phases of these elements, in the same method. Most of those were relaxed by a learned potential and then loosely by DFT, which in a few left the potential's cell as it was.", "In our tests the cohesive energies of 22 transition metals missed by 0.4 eV per atom on average, and a compound carries its elements' errors in proportion.", "Our list of phases has no other structure of this formula, so none was compared.", "The gap in r²SCAN+rVV10 is typically 20 to 30% too narrow, by our tests.", "With spin–orbit coupling a gap in r²SCAN+rVV10 is usually too narrow, so it needn't be nearer the real one than the gap without."], "values": {"formation_energy_eV_per_atom": -1.553, "energy_above_hull_meV_per_atom": 63, "cohesive_energy_eV_per_atom": 4.31, "band_gap_eV": 1.3, "gap_is_direct": false, "least_direct_gap_eV": 1.71, "density_g_per_cm3": 4.25, "volume_Å3_per_atom": 25.22, "magnetic_order": "none", "formation_energy_with_spin_orbit_eV_per_atom": -1.548, "band_gap_with_spin_orbit_eV": 1.03, "least_direct_gap_with_spin_orbit_eV": 1.44, "dimensions_of_bonding": 3, "is_polar": true, "nearest_neighbours_Å": {"Li–Se": 2.48, "Sc–Se": 2.69, "Li–Te": 2.75}, "neighbours": {"Li": "1 Se at 2.48 Å and 3 Te at 2.75 Å [LiSeTe₃, with angles of 95 and 122°]", "Sc": "3 Se at 2.69 Å and 3 Te at 2.97 Å [ScSe₃Te₃ octahedron, angles 86 to 98°]", "Te": "3 Li at 2.75 Å and 3 Sc at 2.97 Å", "Se": "1 Li at 2.48 Å and 3 Sc at 2.69 Å"}, "lowest_mixture_of_other_formulas": [{"formula": "LiScSe2", "space_group": "Fd-3m", "share_of_atoms": 0.5, "formation_energy_eV_per_atom": -1.837, "structure_is_from": "our own calculations"}, {"formula": "LiScTe2", "space_group": "P-3m1", "share_of_atoms": 0.5, "formation_energy_eV_per_atom": -1.395, "structure_is_from": "OQMD"}], "energy_above_that_mixture_meV_per_atom": 63}, "structure": {"cell": {"a": 4.064, "c": 7.052}, "sites": [["Li", "1a", 0, 0, 0], ["Sc", "1b", "1/3", "2/3", 0.4614], ["Te", "1c", "2/3", "1/3", 0.2041], ["Se", "1a", 0, 0, 0.648]], "relaxed_in": "r²SCAN+rVV10", "before_relaxation": {"source": "a calculated one, made by putting other elements into a structure from the Materials Project or the Crystallography Open Database and relaxing it with the learned potential PET-OMat", "space_group": "P3m1", "cell": {"a": 4.092, "c": 7.13}, "sites": [["Li", "1a", 0, 0, 0], ["Sc", "1b", "1/3", "2/3", 0.4606], ["Te", "1c", "2/3", "1/3", 0.2042], ["Se", "1a", 0, 0, 0.6459]]}}, "notes_on_the_results": {"notes": ["Through its 3 Te and 1 Se, Li shares edges with 3 Sc, and corners with 6 Li (Li–Te–Li 95°) and 6 Sc. Through its 3 Te and 3 Se, Sc shares edges with 3 Li and 6 Sc, and corners with 6 Li.", "The formation energy is relative to bcc Li, hcp Sc (ferromagnetic in r²SCAN+rVV10, unlike the real metal; the moments lower that metal by about 40 meV per Sc atom), trigonal Te and trigonal Se.", "No moments survive from a start with parallel spins.", "The band gap is indirect, from Γ to L. The least direct gap lies at Γ."], "on_the_method": {"known_error": "On compounds with a large volume per atom in our tests, it missed measured formation enthalpies by 0.06 eV per atom and volumes by 1.7% on average. Its competing phases and elements may have used any of our builds. Put on one zero, their energies agreed within 0.13 meV per atom in nine of ten, but about one magnetic run in fifty ended in another state."}}, "run_times": {"relaxation_and_ground_state": ["The learned potential PET-MAD, first guess at the structure, which DFT may not use (4 atoms): 8 s on 4 vCPUs (Intel Xeon).", "r²SCAN+rVV10 single point, 3 runs (4 atoms): from 6 s (75 k-points) to 13 s (144 k-points, spin-polarised) on 4 vCPUs (Intel Xeon), summing to 30 s.", "r²SCAN+rVV10 relaxation (4 atoms, 144 k-points, 5 steps): 18 s on 4 vCPUs (Intel Xeon).", "r²SCAN+rVV10 single point with band energies, 2 runs (4 atoms, 144 k-points): 7 s (bands at 11 k-points) and 14 s (bands at 83 k-points) on 4 vCPUs (Intel Xeon).", "r²SCAN+rVV10+SOC single point with band energies (4 atoms, 75 k-points, bands at 10 k-points): 11 s on 4 vCPUs (Intel Xeon).", "r²SCAN+rVV10+SOC single point with band energies (4 atoms, 75 k-points, with a search for the band edges over many further k-points): 5 s on 16 vCPUs (Intel Xeon).", "Together these used 7.2 vCPU-minutes."]}}